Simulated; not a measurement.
{"formula": "As2S3O12", "space_group": "P2_1/c", "property": "orbital make-up of the electronic states", "method": {"name": "r²SCAN+rVV10, with Löwdin's projections of the states", "program": "our DFT code", "known_error": "In our tests on 61 crystals, our DFT code and VASP agreed within 0.05 eV on a centre and 1 point on a share nine times in ten, but another choice of orbitals often changes a share by 10 to 60% of itself, and typically moves a centre by 0.1 eV, or by 0.3 for an early metal's d and 0.7 for a metal's p."}, "notes": ["Our DFT code projects the states on free atoms' orbitals, made orthogonal by Löwdin's method, and our own script averages over energy, so counts and shares are approximate.", "A shell's centre is the mean energy of the middle 80% of its filled states, over all its element's atoms, and its marks are the means around their 10% and 90% points. Its count includes its share of the bonds, so a formally empty shell has one too.", "What a shell has below the lowest energy that is counted, as in the 2s bands of N, O and F, is left out, so its count can be short.", "Energies are from the valence-band top, and states are counted down to −12 eV, or −17 for As 4s. A shell may have gaps between its marks, so its centre is a mean and needn't be a level. Weight in a distant band can pull a mark far out, and the centre too.", "The shares of the highest filled and the lowest empty state are means over any states that are degenerate with them. Those within 0.3 eV can differ, since a flatter band nearby can outweigh that state.", "The rest of the states lies in shells that aren't named, such as most elements' outer s, or in no orbital, as between the atoms.", "The remaining notes are on the crystal's structure and ground state.", "The gap in r²SCAN+rVV10 is typically 20 to 30% too narrow, by our tests."], "structure": {"cell": {"a": 9.371, "b": 5.201, "c": 19.01, "beta": 89.76}, "sites": [["As", "4e", 0.1251, 0.1803, 0.3686], ["As", "4e", 0.3718, 0.2517, 0.1288], ["S", "4e", 0.1424, 0.5805, 0.6842], ["S", "4e", 0.1969, 0.0501, 0.5139], ["S", "4e", 0.4209, 0.1448, 0.8489], ["O", "4e", -0.0004, 0.5552, 0.6424], ["O", "4e", 0.1081, 0.0531, 0.5761], ["O", "4e", 0.1417, 0.2371, 0.9635], ["O", "4e", 0.156, 0.6676, 0.2125], ["O", "4e", 0.1511, 0.1382, 0.2303], ["O", "4e", 0.2174, 0.6831, 0.9761], ["O", "4e", 0.2624, 0.0709, 0.8454], ["O", "4e", 0.253, 0.5414, 0.6241], ["O", "4e", 0.3449, 0.1633, 0.5359], ["O", "4e", 0.4282, 0.1001, 0.3789], ["O", "4e", 0.4912, 0.095, 0.7833], ["O", "4e", 0.4793, 0.5521, 0.4037]], "relaxed_in": "r²SCAN+rVV10", "starting_structure": "a measured one from the Crystallography Open Database"}, "values": {"filled_shells": {"As 4s": {"electrons_per_atom": 1.6, "centre_eV": -6.95, "lower_mark_eV": -12.1, "upper_mark_eV": -0.6}, "As 4p": {"electrons_per_atom": 1.6, "centre_eV": -4.36, "lower_mark_eV": -8.5, "upper_mark_eV": -0.6}, "S 3p": {"electrons_per_atom": 1.3, "centre_eV": -6.04, "lower_mark_eV": -8.8, "upper_mark_eV": -3.0}, "O 2p": {"electrons_per_atom": 4.8, "centre_eV": -2.92, "lower_mark_eV": -7.2, "upper_mark_eV": -0.5}}, "shares_within_0.3_eV_of_the_valence_band_top_percent": {"O 2p": 90, "As 4s": 4, "As 4p": 3, "S 3p": 1, "the rest": 2}, "shares_within_0.3_eV_of_the_conduction_band_bottom_percent": {"As 4p": 69, "O 2p": 16, "S 3p": 3, "the rest": 12}, "shares_of_the_highest_filled_state_percent": {"O 2p": 91, "As 4p": 3, "As 4s": 3, "the rest": 2}, "shares_of_the_lowest_empty_state_percent": {"As 4p": 68, "O 2p": 15, "S 3p": 4, "the rest": 14}}, "ground_state": {"method": "r²SCAN+rVV10", "program": "our DFT code", "energy_above_hull_meV_per_atom": 0, "magnetic_order": "none"}, "run_times": {"this_property": ["Our DFT code, r²SCAN+rVV10 single point with density of states (68 atoms, 45 k-points, 198-point k-mesh for the density of states): 3.6 min on 16 vCPUs (AMD EPYC)."]}}